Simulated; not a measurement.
{"formula": "SiC", "crystal": "3C-SiC", "space_group": "F-43m", "property": "how much a point defect lowers the lattice thermal conductivity", "of": {"defect": "Na on Si's site", "site": "4a (0, 0, 0)", "charge": -1, "unpaired_electrons": 2, "masses_amu": {"Na": 23.0, "Si": 28.1}, "1e20_per_cm3_as_percent_of_the_atoms": 0.1}, "method": {"programs": "VASP 6.6.1, with our own scripts for the relaxations and force constants", "steps": ["The defect's spin and starting structure were taken from a separate search of ours in VASP, among several structures. By that search's energies in r²SCAN, set against HSE06's band edges, this is its stable charge for Fermi levels from 1.81 to 2.19 eV above the valence-band top, in a gap of 2.23 eV.", "The aim was to relax it in r²SCAN in supercells of 64 and 216 sites, and in HSE06 and PBEsol in 64, in a uniform background charge, and to take its force constants from moving the nearby atoms by ±0.02 Å, for its scattering of phonons. The runs have a cutoff of 420 eV and one k-point, away from Γ, but for r²SCAN's relaxation in the small supercell, which has 4 symmetric ones."], "sites_in_the_supercells": {"small": 64, "large": 216}}, "no_result": "Relaxed in r²SCAN, in the small supercell with 4 symmetric k-points, its highest filled level lies only 0.06 eV below the lowest empty one of that spin. Its vibrations would then mix those levels, which force constants don't describe.", "structure": {"host": {"cell_in_Å": {"r²SCAN": {"a": 4.354}, "HSE06": {"a": 4.344}, "PBEsol": {"a": 4.358}}, "sites_in_r²SCAN": [["Si", "4a", 0.0, 0.0, 0.0], ["C", "4c", 0.25, 0.25, 0.25]], "starting_structure": "a measured one from the Crystallography Open Database"}}, "notes": ["VASP prints its BRMIX warning once in a charged cell's first, rough run, since that starts from neutral atoms' density. That one is harmless."], "run_times": ["r²SCAN relaxation in VASP (64 atoms): 1,300 s on 32 vCPUs (AMD EPYC)."]}